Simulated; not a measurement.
{"formula": "K3SbO4", "space_group": "P2/c", "property": "effective masses", "method": {"name": "r²SCAN without spin–orbit coupling or phonons, as the bare bands' conductivity masses, averaged over each edge's carriers at 300 K", "program": "The DFT code and BoltzTraP2 26.3.1", "known_error": "We have no test on bands as narrow as its holes', whose masses depend strongly on the functional, and whose real carriers often hop as small polarons, while in our tests the electrons' masses of 12 semiconductors were 8% off HSE06's."}, "notes": ["A carrier's mass is the harmonic mean over directions.", "The distance to the next band is the least at one k-point, among the states within 0.1 eV of the edge.", "Coordinates of k are in the reciprocal axes of the conventional cell.", "The remaining notes are on the crystal's structure and ground state.", "A real form can lie above another if it is made at high pressure or temperature. DFT can also misrank two forms, as r²SCAN puts rutile above anatase, and hcp Co above bcc.", "The gap in r²SCAN is typically 20 to 30% too narrow, by our tests."], "caution": "The crystal's structure or ground state is in some doubt; see the notes after the results.", "structure": {"cell": {"a": 6.543, "b": 7.357, "c": 5.671, "beta": 108.36}, "sites": [["K", "2e", 0, 0.1058, 0.25], ["K", "2e", 0, 0.6173, 0.25], ["K", "2f", 0.5, 0.3904, 0.25], ["Sb", "2f", 0.5, 0.8863, 0.25], ["O", "4g", 0.2914, 0.2958, 0.5705], ["O", "4g", 0.3322, 0.0877, 0.0071]], "relaxed_in": "r²SCAN", "starting_structure": "a calculated one from the Materials Project"}, "values": {"electron_mass_mₑ": 0.43, "electron_masses_by_direction_mₑ": {"at 4° from the normal to the ab plane": 0.38, "along b": 0.45, "at 4° from a": 0.48}, "electron_density_of_states_mass_mₑ": 0.43, "effective_density_of_conduction_states_at_300_K_per_cm3": 7e+18, "conduction_bottom_at": "Γ", "distance_to_the_next_conduction_band_eV": 2.19, "hole_mass_mₑ": 7.3, "hole_masses_by_direction_mₑ": {"along b": 3.8, "at 3° from [101]": 10, "at 11° from [10−1]": 21}, "hole_density_of_states_mass_mₑ": 9.3, "effective_density_of_valence_states_at_300_K_per_cm3": 7.1e+20, "valence_top_at": "near k = (0.29, 0.5, 0.21)", "distance_to_the_next_valence_band_eV": 0.0}, "ground_state": {"method": "r²SCAN", "program": "dft", "energy_above_hull_meV_per_atom": 37, "magnetic_order": "none"}, "notes_on_the_results": {"notes": ["The remaining notes are on the crystal's structure and ground state.", "The crystal lies 37 meV per atom above another structure of this formula, one built by analogy with a form of K₃BiO₄, in space group P-1."]}, "run_times": {"this_property": ["r²SCAN single point with band energies, 6 runs (16 atoms, 40 k-points): from 7 s (bands at 55 k-points) to 19 s (bands at 320 k-points) on 16 vCPUs (AMD EPYC), summing to 83 s.", "r²SCAN single point with band energies (16 atoms, 40 k-points, bands at 1 k-point): 10 s on 4 vCPUs (AMD EPYC).", "BoltzTraP2, band interpolation and Boltzmann transport (16 atoms, 7 bands, 525 irreducible k-points): 27 s on 4 vCPUs (Intel Xeon).", "Together these used 25 vCPU-minutes."]}}